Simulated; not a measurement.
{"formula": "Cd2OS", "space_group": "I-42d", "property": "lattice thermal conductivity", "of": {"temperature_K": 600}, "method": {"name": "the phonons' Boltzmann equation with three-phonon, four-phonon and isotope scattering, and wave-like tunnelling between branches, on forces from r²SCAN", "program": "The DFT code, phono3py 4.13 and FourPhonon 1.3, with our own scripts for the force constants", "known_error": "In our tests near 300 K, some in PBEsol, crystals that were too anharmonic for this method or had imaginary modes came out at 0.3 to 4 times the measured value."}, "notes": ["The crystal is taken as perfectly ordered, and any mixing of its elements on one kind of site, as in a solid solution, would usually lower the conductivity, and greatly if their masses differ widely.", "Wavevectors q are in the reciprocal axes of the conventional cell.", "The remaining notes are on the crystal's structure and ground state.", "The gap of an oxide of Zn, Cd, In or tetravalent Sn in r²SCAN is often half the real one."], "caution": "Some of these results are doubtful; see the notes after them.", "structure": {"cell": {"a": 5.477, "c": 10.806}, "sites": [["Cd", "8d", 0.1973, 0.25, 0.125], ["O", "4a", 0, 0, 0], ["S", "4b", 0, 0, 0.5]], "relaxed_in": "r²SCAN", "starting_structure": "a calculated one from the Alexandria database"}, "values": {"conductivity_W_per_m_K": null}, "ground_state": {"method": "r²SCAN", "program": "dft", "energy_above_hull_meV_per_atom": 72, "magnetic_order": "none"}, "notes_on_the_results": {"notes": ["The conductivity isn't settled, since in displacements as large as thermal motion's at 600 K the cubic forces are 35.2% of the harmonic ones, and we trust force constants of the lattice at rest only up to 30%. Its phonons' widths are on average 3.5% of their frequencies. The fitted force constants give no imaginary phonon.", "The solution itself came to 2.23 W/(m K), as a mean over directions. That and the figures below may be far off, and count as no values. In our tests, crystals that were too anharmonic mostly came out at 0.4 to 0.9 times their measured conductivities, but CuI at 4 times. The force constants were fitted to the forces in 140 randomly displaced supercells, with Born charges found by perturbation theory with r²SCAN.", "By direction, the solution came to 2.27 W/(m K) in the plane of a and b, and 2.15 along c.", "The heat capacity is 1.98 MJ/(m³ K). In displacements as large as classical thermal motion's, the cubic forces are 35% of the harmonic ones. The strongest bonds set that figure, which says little of a loosely held atom. Over all the modes, most of which carry little heat, the phonons' widths are on average 3.5% of their frequencies, and would be 1.8% without four-phonon scattering. Four-phonon collisions make 32% of the scattering of those that carry the heat.", "Half of the heat is carried by phonons below 38 cm⁻¹, and nine tenths below 105, in a spectrum that reaches 447 and whose widest gap runs from 297 to 385. Half is carried by free paths of over 16 nm, in modes that hold 1.5% of the heat capacity. Half is carried by phonons that are faster than 1.8 km/s, and half by those that live longer than 8.8 ps. These medians follow whichever modes still carry the heat, so more scattering can raise them.", "By frequency, in steps of 20 cm⁻¹ from zero, the shares of the heat are 11, 43, 15, 13, 6, 5 and 3%, with 4% above 140. By branch, counted from the lowest at each wavevector, the first 6 carry 18, 27, 20, 3, 7 and 6%, and the other 18 together 19%.", "These are the 8 modes with the largest shares of the heat on this mesh of 1,210 wavevectors, each with its number of equivalent wavevectors, its frequency, speed and lifetime, and their joint share: branch 3 at q = (1/11, 0, 0), ×4, 22 cm⁻¹, 4.0 km/s, 38 ps, 4.5%; branch 3 at q = (1/11, 0, 1/5), ×8, 36 cm⁻¹, 4.2 km/s, 18 ps, 4.3%; branch 2 at q = (1/11, 0, 0), ×4, 12 cm⁻¹, 2.1 km/s, 94 ps, 3.1%; branch 3 at q = (1/11, 1/11, 0), ×4, 32 cm⁻¹, 4.0 km/s, 22 ps, 2.2%; branch 2 at q = (1/11, 0, 1/5), ×8, 20 cm⁻¹, 2.2 km/s, 32 ps, 2.1%; branch 3 at q = (0, 0, 1/5), ×2, 25 cm⁻¹, 4.0 km/s, 29 ps, 2.0%; branch 1 at q = (1/11, 0, 0), ×4, 8 cm⁻¹, 1.5 km/s, 100 ps, 1.7%; branch 3 at q = (1/11, 1/11, 1/5), ×8, 46 cm⁻¹, 3.8 km/s, 9.4 ps, 1.6%. The modes nearest Γ also stand for the longer waves that the mesh misses, so their shares, and those of the lowest frequencies, depend on the mesh. The four-phonon rates are sampled at random, so the lifetime and share of a mode that is scattered mostly that way can be far off.", "It would be 53% higher without four-phonon scattering, 1% higher with one isotope of each element, and 2% lower by relaxation times, which treat every collision as resisting the flow. Tunnelling between modes gives 8% of it, or 0.19 W/(m K), which is left out of the shares of the heat above. Our own correction for the longest sound waves, which phono3py's mesh samples poorly, gives 10% of the conductivity. In grains of 100 nm, whose walls scatter every phonon, it is 1.75 W/(m K), or 78% as much. Of the heat in those grains, tunnelling aside, half is carried below 46 cm⁻¹ and nine tenths below 114, and the lowest three branches carry 57%. With the bulk crystal's tunnelling, the conductivity within such a grain is 1.77 W/(m K) along a, 1.77 along b and 1.71 along c. Tunnelling isn't calculated again for the mean values without four-phonon scattering, with one isotope of each element and in grains, but is held at 0.19 W/(m K).", "By the fitted force constants, the lowest optical mode at Γ is 55 cm⁻¹, with 91% of its kinetic energy on Cd; and the lowest mode of the waves that double the cell, at q = (1/2, 1/2, 0), is 37 cm⁻¹, with 84% of its kinetic energy on Cd and 14% on S. Under 40 cm⁻¹ the fit can be off by tens of cm⁻¹, and can hide a weak instability.", "A separate calculation of its harmonic spectrum, by frozen waves, found no imaginary mode at its own wavevectors."]}, "run_times": {"this_property": ["Drawing of randomly displaced supercells: 2 s on 4 vCPUs (AMD EPYC).", "r²SCAN single point, 70 runs: from 7 s (40 atoms, 9 k-points) to 23 s (40 atoms, 24 k-points) on 16 vCPUs, summing to 15 min.", "r²SCAN single point, 74 runs: from 14 s (24 atoms, 9 k-points) to 32 s (32 atoms, 12 k-points) on 4 vCPUs (AMD EPYC), summing to 29 min.", "r²SCAN DFPT permittivity and Born charges with their ground state (8 atoms, 245 k-points, further k-points of its own for the field's response): 47 s on 16 vCPUs (AMD EPYC).", "phono3py and FourPhonon, phonon Boltzmann transport with three-phonon scattering and randomly sampled four-phonon processes, after a fit of force constants to given forces (8 atoms, 1,210 three-phonon q-points): 2.4 min on 16 vCPUs (Intel Xeon).", "Together these used 6.7 vCPU-hours."]}}